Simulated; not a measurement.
{"series": "Core levels after adsorption of SiMe3(NHSiMe3) on monoclinic HfO₂(001)", "what_changes": "how the surface is ended", "about": "These values are gathered from the members' own records, and the series may have further members that aren't given here. A pair of members is compared in the methods that have both. The methods disagree on it if two put it in opposite orders, each by more than any stated margin, and it's otherwise too close to tell if one is within that margin. Signs are counted likewise. A percentage is null where the mean size is within the margin. Agreement between methods doesn't show that they're right.", "quantities": [{"quantity": "Si 2p3/2 binding energy from the clean face's vacuum level, in eV", "methods_and_checks": ["Plane-wave PAW DFT in VASP 6.6.1, as the difference of total energies with and without a core hole, corrected on a surface for the hole's periodic images. Each functional takes the same structure, which r²SCAN+rVV10 in our DFT code relaxed, mostly from a learned potential's proposal. Each element's binding energies are tied to one measured line, so the functionals' agreement on their size shows little, and it's their changes between members that test them. The runs have a frozen core, and on our test molecules r²SCAN's 2p shifts of Al, Si, P and S were on average 6 to 7% larger than all-electron PySCF's, by up to 0.6 eV, and some metals' were off by as large a share or more. A small shift whose initial- and final-state parts nearly cancel can be off by a larger one. A member with unlike atoms of an element gives the sort that its note names. Unless the quantity names an element, that atom can be of another element from one member to the next, as the one that binds comes first. Outside metals each face has its own zero, its vacuum level, so a change of binding energy between faces includes that of their potentials, and spectra wouldn't show it as it stands. Members can differ in their site and coverage, and their own records have the known errors."], "members": [{"member": "bare monoclinic HfO₂(001)", "note": "2p3/2 of Si in SiMe3(NHSiMe3), bonded to N and 3 C; the mean of 1 at 105.83 and 1 at 106.27 in r²SCAN; its sort is unchecked against measurements", "r²SCAN": 106.05, "HSE06": 106.07, "PBEsol": 106.0}, {"member": "fluorinated monoclinic HfO₂(001), with 7.6 bridging F per nm²", "note": "2p3/2 of Si in SiMe3(NHSiMe3), bonded to N and 3 C; its sort is unchecked against measurements", "r²SCAN": 105.99, "HSE06": 106.02, "PBEsol": 105.94}], "agreement": {"margin": 0.1, "all methods": {"on_each_member's_sign": {"agree": 2, "disagree": 0}, "on_each_pair's_order": {"agree": 0, "disagree": 0, "too_close_to_tell": 1}}, "HSE06 against r²SCAN": {"on_each_member's_sign": {"agree": 2, "disagree": 0}, "on_each_pair's_order": {"agree": 0, "disagree": 0, "too_close_to_tell": 1}, "mean_difference": 0.025, "mean_absolute_difference_as_percent_of_the_mean_size": 0.0, "mean_absolute_difference_in_changes_between_members_as_percent_of_their_mean_size": null}, "PBEsol against r²SCAN": {"on_each_member's_sign": {"agree": 2, "disagree": 0}, "on_each_pair's_order": {"agree": 0, "disagree": 0, "too_close_to_tell": 1}, "mean_difference": -0.05, "mean_absolute_difference_as_percent_of_the_mean_size": 0.0, "mean_absolute_difference_in_changes_between_members_as_percent_of_their_mean_size": null}}}, {"quantity": "shift from free SiMe3(NHSiMe3)'s Si bonded to N and 3 C, in eV", "methods_and_checks": ["Plane-wave PAW DFT in VASP 6.6.1, as the difference of total energies with and without a core hole, corrected on a surface for the hole's periodic images. Each functional takes the same structure, which r²SCAN+rVV10 in our DFT code relaxed, mostly from a learned potential's proposal. Each element's binding energies are tied to one measured line, so the functionals' agreement on their size shows little, and it's their changes between members that test them. The runs have a frozen core, and on our test molecules r²SCAN's 2p shifts of Al, Si, P and S were on average 6 to 7% larger than all-electron PySCF's, by up to 0.6 eV, and some metals' were off by as large a share or more. A small shift whose initial- and final-state parts nearly cancel can be off by a larger one. A member with unlike atoms of an element gives the sort that its note names. Unless the quantity names an element, that atom can be of another element from one member to the next, as the one that binds comes first. Outside metals each face has its own zero, its vacuum level, so a change of binding energy between faces includes that of their potentials, and spectra wouldn't show it as it stands. Members can differ in their site and coverage, and their own records have the known errors."], "members": [{"member": "bare monoclinic HfO₂(001)", "note": "2p3/2 of Si in SiMe3(NHSiMe3), bonded to N and 3 C; the mean of 1 at -0.07 and 1 at 0.38 in r²SCAN; counted from free SiMe3(NHSiMe3)'s Si bonded to N and 3 C; its sort is unchecked against measurements", "r²SCAN": 0.16, "HSE06": 0.16, "PBEsol": 0.12}, {"member": "fluorinated monoclinic HfO₂(001), with 7.6 bridging F per nm²", "note": "2p3/2 of Si in SiMe3(NHSiMe3), bonded to N and 3 C; counted from free SiMe3(NHSiMe3)'s Si bonded to N and 3 C; its sort is unchecked against measurements", "r²SCAN": 0.1, "HSE06": 0.11, "PBEsol": 0.05}], "agreement": {"margin": 0.1, "all methods": {"on_each_member's_sign": {"agree": 1, "disagree": 0, "too_close_to_tell": 1}, "on_each_pair's_order": {"agree": 0, "disagree": 0, "too_close_to_tell": 1}}, "HSE06 against r²SCAN": {"on_each_member's_sign": {"agree": 1, "disagree": 0, "too_close_to_tell": 1}, "on_each_pair's_order": {"agree": 0, "disagree": 0, "too_close_to_tell": 1}, "mean_difference": 0.005, "mean_absolute_difference_as_percent_of_the_mean_size": 3.8, "mean_absolute_difference_in_changes_between_members_as_percent_of_their_mean_size": null}, "PBEsol against r²SCAN": {"on_each_member's_sign": {"agree": 1, "disagree": 0, "too_close_to_tell": 1}, "on_each_pair's_order": {"agree": 0, "disagree": 0, "too_close_to_tell": 1}, "mean_difference": -0.045, "mean_absolute_difference_as_percent_of_the_mean_size": 34.6, "mean_absolute_difference_in_changes_between_members_as_percent_of_their_mean_size": null}}}, {"quantity": "C 1s binding energy from the clean face's vacuum level, in eV", "methods_and_checks": ["Plane-wave PAW DFT in VASP 6.6.1, as the difference of total energies with and without a core hole, corrected on a surface for the hole's periodic images. Each functional takes the same structure, which r²SCAN+rVV10 in our DFT code relaxed, mostly from a learned potential's proposal. Each element's binding energies are tied to one measured line, so the functionals' agreement on their size shows little, and it's their changes between members that test them. The runs have a frozen core, and on our test molecules r²SCAN's 2p shifts of Al, Si, P and S were on average 6 to 7% larger than all-electron PySCF's, by up to 0.6 eV, and some metals' were off by as large a share or more. A small shift whose initial- and final-state parts nearly cancel can be off by a larger one. A member with unlike atoms of an element gives the sort that its note names. Unless the quantity names an element, that atom can be of another element from one member to the next, as the one that binds comes first. Outside metals each face has its own zero, its vacuum level, so a change of binding energy between faces includes that of their potentials, and spectra wouldn't show it as it stands. Members can differ in their site and coverage, and their own records have the known errors."], "members": [{"member": "bare monoclinic HfO₂(001)", "note": "1s of C in SiMe3(NHSiMe3), bonded to 3 H and Si, and to Hf of the surface; its sort is unchecked against measurements", "r²SCAN": 290.54, "HSE06": 290.6, "PBEsol": 290.51}, {"member": "fluorinated monoclinic HfO₂(001), with 7.6 bridging F per nm²", "note": "1s of C in SiMe3(NHSiMe3), bonded to 3 H and Si, and to Hf of the surface; its sort is unchecked against measurements", "r²SCAN": 289.56, "HSE06": 289.61, "PBEsol": 289.55}], "agreement": {"margin": 0.1, "all methods": {"on_each_member's_sign": {"agree": 2, "disagree": 0}, "on_each_pair's_order": {"agree": 1, "disagree": 0}}, "HSE06 against r²SCAN": {"on_each_member's_sign": {"agree": 2, "disagree": 0}, "on_each_pair's_order": {"agree": 1, "disagree": 0}, "mean_difference": 0.055, "mean_absolute_difference_as_percent_of_the_mean_size": 0.0, "mean_absolute_difference_in_changes_between_members_as_percent_of_their_mean_size": 1.0}, "PBEsol against r²SCAN": {"on_each_member's_sign": {"agree": 2, "disagree": 0}, "on_each_pair's_order": {"agree": 1, "disagree": 0}, "mean_difference": -0.02, "mean_absolute_difference_as_percent_of_the_mean_size": 0.0, "mean_absolute_difference_in_changes_between_members_as_percent_of_their_mean_size": 2.0}}}, {"quantity": "shift from free SiMe3(NHSiMe3)'s C bonded to 3 H and Si, in eV", "methods_and_checks": ["Plane-wave PAW DFT in VASP 6.6.1, as the difference of total energies with and without a core hole, corrected on a surface for the hole's periodic images. Each functional takes the same structure, which r²SCAN+rVV10 in our DFT code relaxed, mostly from a learned potential's proposal. Each element's binding energies are tied to one measured line, so the functionals' agreement on their size shows little, and it's their changes between members that test them. The runs have a frozen core, and on our test molecules r²SCAN's 2p shifts of Al, Si, P and S were on average 6 to 7% larger than all-electron PySCF's, by up to 0.6 eV, and some metals' were off by as large a share or more. A small shift whose initial- and final-state parts nearly cancel can be off by a larger one. A member with unlike atoms of an element gives the sort that its note names. Unless the quantity names an element, that atom can be of another element from one member to the next, as the one that binds comes first. Outside metals each face has its own zero, its vacuum level, so a change of binding energy between faces includes that of their potentials, and spectra wouldn't show it as it stands. Members can differ in their site and coverage, and their own records have the known errors."], "members": [{"member": "bare monoclinic HfO₂(001)", "note": "1s of C in SiMe3(NHSiMe3), bonded to 3 H and Si, and to Hf of the surface; counted from free SiMe3(NHSiMe3)'s C bonded to 3 H and Si; its sort is unchecked against measurements", "r²SCAN": 0.96, "HSE06": 1.0, "PBEsol": 0.87}, {"member": "fluorinated monoclinic HfO₂(001), with 7.6 bridging F per nm²", "note": "1s of C in SiMe3(NHSiMe3), bonded to 3 H and Si, and to Hf of the surface; counted from free SiMe3(NHSiMe3)'s C bonded to 3 H and Si; its sort is unchecked against measurements", "r²SCAN": -0.03, "HSE06": 0.0, "PBEsol": -0.09}], "agreement": {"margin": 0.1, "all methods": {"on_each_member's_sign": {"agree": 1, "disagree": 0, "too_close_to_tell": 1}, "on_each_pair's_order": {"agree": 1, "disagree": 0}}, "HSE06 against r²SCAN": {"on_each_member's_sign": {"agree": 1, "disagree": 0, "too_close_to_tell": 1}, "on_each_pair's_order": {"agree": 1, "disagree": 0}, "mean_difference": 0.035, "mean_absolute_difference_as_percent_of_the_mean_size": 7.1, "mean_absolute_difference_in_changes_between_members_as_percent_of_their_mean_size": 1.0}, "PBEsol against r²SCAN": {"on_each_member's_sign": {"agree": 1, "disagree": 0, "too_close_to_tell": 1}, "on_each_pair's_order": {"agree": 1, "disagree": 0}, "mean_difference": -0.075, "mean_absolute_difference_as_percent_of_the_mean_size": 15.2, "mean_absolute_difference_in_changes_between_members_as_percent_of_their_mean_size": 3.0}}}, {"quantity": "N 1s binding energy from the clean face's vacuum level, in eV", "methods_and_checks": ["Plane-wave PAW DFT in VASP 6.6.1, as the difference of total energies with and without a core hole, corrected on a surface for the hole's periodic images. Each functional takes the same structure, which r²SCAN+rVV10 in our DFT code relaxed, mostly from a learned potential's proposal. Each element's binding energies are tied to one measured line, so the functionals' agreement on their size shows little, and it's their changes between members that test them. The runs have a frozen core, and on our test molecules r²SCAN's 2p shifts of Al, Si, P and S were on average 6 to 7% larger than all-electron PySCF's, by up to 0.6 eV, and some metals' were off by as large a share or more. A small shift whose initial- and final-state parts nearly cancel can be off by a larger one. A member with unlike atoms of an element gives the sort that its note names. Unless the quantity names an element, that atom can be of another element from one member to the next, as the one that binds comes first. Outside metals each face has its own zero, its vacuum level, so a change of binding energy between faces includes that of their potentials, and spectra wouldn't show it as it stands. Members can differ in their site and coverage, and their own records have the known errors."], "members": [{"member": "bare monoclinic HfO₂(001)", "note": "1s of N in SiMe3(NHSiMe3), bonded to H and 2 Si; its sort is unchecked against measurements", "r²SCAN": 402.85, "HSE06": 402.87, "PBEsol": 402.91}, {"member": "fluorinated monoclinic HfO₂(001), with 7.6 bridging F per nm²", "note": "1s of N in SiMe3(NHSiMe3), bonded to H and 2 Si; its sort is unchecked against measurements", "r²SCAN": 403.15, "HSE06": 403.16, "PBEsol": 403.19}], "agreement": {"margin": 0.1, "all methods": {"on_each_member's_sign": {"agree": 2, "disagree": 0}, "on_each_pair's_order": {"agree": 1, "disagree": 0}}, "HSE06 against r²SCAN": {"on_each_member's_sign": {"agree": 2, "disagree": 0}, "on_each_pair's_order": {"agree": 1, "disagree": 0}, "mean_difference": 0.015, "mean_absolute_difference_as_percent_of_the_mean_size": 0.0, "mean_absolute_difference_in_changes_between_members_as_percent_of_their_mean_size": 3.3}, "PBEsol against r²SCAN": {"on_each_member's_sign": {"agree": 2, "disagree": 0}, "on_each_pair's_order": {"agree": 1, "disagree": 0}, "mean_difference": 0.05, "mean_absolute_difference_as_percent_of_the_mean_size": 0.0, "mean_absolute_difference_in_changes_between_members_as_percent_of_their_mean_size": 6.7}}}, {"quantity": "shift from free SiMe3(NHSiMe3)'s N bonded to H and 2 Si, in eV", "methods_and_checks": ["Plane-wave PAW DFT in VASP 6.6.1, as the difference of total energies with and without a core hole, corrected on a surface for the hole's periodic images. Each functional takes the same structure, which r²SCAN+rVV10 in our DFT code relaxed, mostly from a learned potential's proposal. Each element's binding energies are tied to one measured line, so the functionals' agreement on their size shows little, and it's their changes between members that test them. The runs have a frozen core, and on our test molecules r²SCAN's 2p shifts of Al, Si, P and S were on average 6 to 7% larger than all-electron PySCF's, by up to 0.6 eV, and some metals' were off by as large a share or more. A small shift whose initial- and final-state parts nearly cancel can be off by a larger one. A member with unlike atoms of an element gives the sort that its note names. Unless the quantity names an element, that atom can be of another element from one member to the next, as the one that binds comes first. Outside metals each face has its own zero, its vacuum level, so a change of binding energy between faces includes that of their potentials, and spectra wouldn't show it as it stands. Members can differ in their site and coverage, and their own records have the known errors."], "members": [{"member": "bare monoclinic HfO₂(001)", "note": "1s of N in SiMe3(NHSiMe3), bonded to H and 2 Si; counted from free SiMe3(NHSiMe3)'s N bonded to H and 2 Si; its sort is unchecked against measurements", "r²SCAN": -0.26, "HSE06": -0.25, "PBEsol": -0.28}, {"member": "fluorinated monoclinic HfO₂(001), with 7.6 bridging F per nm²", "note": "1s of N in SiMe3(NHSiMe3), bonded to H and 2 Si; counted from free SiMe3(NHSiMe3)'s N bonded to H and 2 Si; its sort is unchecked against measurements", "r²SCAN": 0.04, "HSE06": 0.04, "PBEsol": -0.01}], "agreement": {"margin": 0.1, "all methods": {"on_each_member's_sign": {"agree": 1, "disagree": 0, "too_close_to_tell": 1}, "on_each_pair's_order": {"agree": 1, "disagree": 0}}, "HSE06 against r²SCAN": {"on_each_member's_sign": {"agree": 1, "disagree": 0, "too_close_to_tell": 1}, "on_each_pair's_order": {"agree": 1, "disagree": 0}, "mean_difference": 0.005, "mean_absolute_difference_as_percent_of_the_mean_size": 3.3, "mean_absolute_difference_in_changes_between_members_as_percent_of_their_mean_size": 3.3}, "PBEsol against r²SCAN": {"on_each_member's_sign": {"agree": 1, "disagree": 0, "too_close_to_tell": 1}, "on_each_pair's_order": {"agree": 1, "disagree": 0}, "mean_difference": -0.035, "mean_absolute_difference_as_percent_of_the_mean_size": 23.3, "mean_absolute_difference_in_changes_between_members_as_percent_of_their_mean_size": 10.0}}}, {"quantity": "shift from the substrate's own line, of a surface atom that the species has changed, in eV", "methods_and_checks": ["Plane-wave PAW DFT in VASP 6.6.1, as the difference of total energies with and without a core hole, corrected on a surface for the hole's periodic images. Each functional takes the same structure, which r²SCAN+rVV10 in our DFT code relaxed, mostly from a learned potential's proposal. Each element's binding energies are tied to one measured line, so the functionals' agreement on their size shows little, and it's their changes between members that test them. The runs have a frozen core, and on our test molecules r²SCAN's 2p shifts of Al, Si, P and S were on average 6 to 7% larger than all-electron PySCF's, by up to 0.6 eV, and some metals' were off by as large a share or more. A small shift whose initial- and final-state parts nearly cancel can be off by a larger one. A member with unlike atoms of an element gives the sort that its note names. Unless the quantity names an element, that atom can be of another element from one member to the next, as the one that binds comes first. Outside metals each face has its own zero, its vacuum level, so a change of binding energy between faces includes that of their potentials, and spectra wouldn't show it as it stands. Members can differ in their site and coverage, and their own records have the known errors."], "members": [{"member": "bare monoclinic HfO₂(001)", "note": "4f7/2 of surface Hf bonded to 4 O, and to C of the species; its sort is unchecked against measurements", "r²SCAN": 0.24, "HSE06": 0.27, "PBEsol": 0.24}, {"member": "fluorinated monoclinic HfO₂(001), with 7.6 bridging F per nm²", "note": "4f7/2 of surface Hf bonded to 4 O and 2 F, and to C of the species; its own record has a doubt; its sort is unchecked against measurements. Its energy was slow to settle, probably as electrons drifted into a level that the hole pulls down, so every functional's value may include some or all of that transfer.", "HSE06": 0.16, "PBEsol": 0.11}]}]}